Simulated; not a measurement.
{"series": "Ions by the loss of NMe2 from GeMeₙ(NMe2), in the gas", "what_changes": "the number of Me ligands, n", "about": "These values are gathered from the members' own records, and the series may have further members that aren't given here. A pair of members is compared in the methods that have both. The methods disagree on it if two put it in opposite orders, each by more than any stated margin, and it's otherwise too close to tell if one is within that margin. Signs are counted likewise. A percentage is null where the mean size is within the margin. Agreement between methods doesn't show that they're right.", "quantities": [{"quantity": "the threshold at 0 K of dissociative attachment, with the electron on what is lost, in eV", "methods_and_checks": ["A threshold is the least energy that an electron has to bring for the parts at rest, with no barrier or resonance calculated, and a negative one means that the step gives out energy. Single points in PySCF, in a triple-zeta basis with diffuse functions (quadruple zeta for CCSD(T)), on ωB97X-D3(BJ) structures, with a shared spin–orbit shift and, unless the value is vertical, zero-point energy. A member may never have been made. Each ion has the lowest form that any start reached. Other isomers weren't searched for, and may lie lower. Thresholds of attachment aren't checked against measurements."], "members": [{"member": "e⁻ + Ge(NMe2) → Ge + NMe2⁻", "note": "One determinant may give only part of the spin–orbit lowering of the free Ge, so thresholds that produce it may be too high.", "ωB97M-V": 2.67, "PBE0-D3(BJ)": 2.73, "r²SCAN-D4": 2.73, "B2GP-PLYP-D3(BJ)": 2.81, "CCSD(T)": 2.72}, {"member": "e⁻ + GeMe(NMe2) → GeMe + NMe2⁻", "ωB97M-V": 2.77, "PBE0-D3(BJ)": 2.78, "r²SCAN-D4": 2.73, "B2GP-PLYP-D3(BJ)": 2.89, "CCSD(T)": 2.88}, {"member": "e⁻ + GeMe2(NMe2) → GeMe2 + NMe2⁻", "note": "GeMe2 keeps 1 imaginary mode, of up to 65i cm⁻¹, which pushing the atoms that way didn't remove.", "ωB97M-V": 1.47, "PBE0-D3(BJ)": 1.63, "r²SCAN-D4": 1.63, "B2GP-PLYP-D3(BJ)": 1.63, "CCSD(T)": 1.57}, {"member": "e⁻ + GeMe3(NMe2) → GeMe3 + NMe2⁻", "ωB97M-V": 2.76, "PBE0-D3(BJ)": 2.68, "r²SCAN-D4": 2.54, "B2GP-PLYP-D3(BJ)": 2.82, "CCSD(T)": 2.86}], "agreement": {"margin": 0.05, "all methods": {"on_each_member's_sign": {"agree": 4, "disagree": 0}, "on_each_pair's_order": {"agree": 3, "disagree": 1, "too_close_to_tell": 2}}, "PBE0-D3(BJ) against ωB97M-V": {"on_each_member's_sign": {"agree": 4, "disagree": 0}, "on_each_pair's_order": {"agree": 3, "disagree": 0, "too_close_to_tell": 3}, "mean_difference": 0.0375, "mean_absolute_difference_as_percent_of_the_mean_size": 3.2, "mean_absolute_difference_in_changes_between_members_as_percent_of_their_mean_size": 19.3}, "r²SCAN-D4 against ωB97M-V": {"on_each_member's_sign": {"agree": 4, "disagree": 0}, "on_each_pair's_order": {"agree": 3, "disagree": 1, "too_close_to_tell": 2}, "mean_difference": -0.01, "mean_absolute_difference_as_percent_of_the_mean_size": 5.0, "mean_absolute_difference_in_changes_between_members_as_percent_of_their_mean_size": 31.1}, "B2GP-PLYP-D3(BJ) against ωB97M-V": {"on_each_member's_sign": {"agree": 4, "disagree": 0}, "on_each_pair's_order": {"agree": 4, "disagree": 0, "too_close_to_tell": 2}, "mean_difference": 0.12, "mean_absolute_difference_as_percent_of_the_mean_size": 5.0, "mean_absolute_difference_in_changes_between_members_as_percent_of_their_mean_size": 8.0}, "CCSD(T) against ωB97M-V": {"on_each_member's_sign": {"agree": 4, "disagree": 0}, "on_each_pair's_order": {"agree": 5, "disagree": 0, "too_close_to_tell": 1}, "mean_difference": 0.09, "mean_absolute_difference_as_percent_of_the_mean_size": 3.7, "mean_absolute_difference_in_changes_between_members_as_percent_of_their_mean_size": 4.5}}}, {"quantity": "the threshold at 0 K of dissociative ionisation, in eV", "methods_and_checks": ["A threshold is the least energy that an electron has to bring for the parts at rest, with no barrier or resonance calculated, and a negative one means that the step gives out energy. Single points in PySCF, in a triple-zeta basis with diffuse functions (quadruple zeta for CCSD(T)), on ωB97X-D3(BJ) structures, with a shared spin–orbit shift and, unless the value is vertical, zero-point energy. A member may never have been made. Each ion has the lowest form that any start reached. Other isomers weren't searched for, and may lie lower. The check that follows covers only the members that are marked as within it. On 16 measured thresholds of dissociative ionisation (of halomethanes, three hydrides and three carbonyls), ωB97M-V is off by a mean of 0.25 eV (2.1%), which passes the limit of 3% that was set beforehand, as do its trends."], "members": [{"member": "e⁻ + Ge(NMe2) → Ge⁺ + NMe2 + 2 e⁻", "ωB97M-V": 10.79, "PBE0-D3(BJ)": 10.96, "r²SCAN-D4": 11.08, "B2GP-PLYP-D3(BJ)": 10.99, "CCSD(T)": 11.03}, {"member": "e⁻ + GeMe(NMe2) → GeMe⁺ + NMe2 + 2 e⁻", "ωB97M-V": 10.14, "PBE0-D3(BJ)": 10.19, "r²SCAN-D4": 10.25, "B2GP-PLYP-D3(BJ)": 10.31, "CCSD(T)": 10.4}, {"member": "e⁻ + GeMe2(NMe2) → GeMe2⁺ + NMe2 + 2 e⁻", "ωB97M-V": 9.78, "PBE0-D3(BJ)": 9.76, "r²SCAN-D4": 9.76, "B2GP-PLYP-D3(BJ)": 9.9, "CCSD(T)": 10.04}, {"member": "e⁻ + GeMe3(NMe2) → GeMe3⁺ + NMe2 + 2 e⁻", "ωB97M-V": 9.47, "PBE0-D3(BJ)": 9.34, "r²SCAN-D4": 9.3, "B2GP-PLYP-D3(BJ)": 9.54, "CCSD(T)": 9.69}], "agreement": {"margin": 0.05, "all methods": {"on_each_member's_sign": {"agree": 4, "disagree": 0}, "on_each_pair's_order": {"agree": 6, "disagree": 0}}, "PBE0-D3(BJ) against ωB97M-V": {"on_each_member's_sign": {"agree": 4, "disagree": 0}, "on_each_pair's_order": {"agree": 6, "disagree": 0}, "mean_difference": 0.0175, "mean_absolute_difference_as_percent_of_the_mean_size": 0.9, "mean_absolute_difference_in_changes_between_members_as_percent_of_their_mean_size": 22.5}, "r²SCAN-D4 against ωB97M-V": {"on_each_member's_sign": {"agree": 4, "disagree": 0}, "on_each_pair's_order": {"agree": 6, "disagree": 0}, "mean_difference": 0.0525, "mean_absolute_difference_as_percent_of_the_mean_size": 1.5, "mean_absolute_difference_in_changes_between_members_as_percent_of_their_mean_size": 35.0}, "B2GP-PLYP-D3(BJ) against ωB97M-V": {"on_each_member's_sign": {"agree": 4, "disagree": 0}, "on_each_pair's_order": {"agree": 6, "disagree": 0}, "mean_difference": 0.14, "mean_absolute_difference_as_percent_of_the_mean_size": 1.4, "mean_absolute_difference_in_changes_between_members_as_percent_of_their_mean_size": 10.2}, "CCSD(T) against ωB97M-V": {"on_each_member's_sign": {"agree": 4, "disagree": 0}, "on_each_pair's_order": {"agree": 6, "disagree": 0}, "mean_difference": 0.245, "mean_absolute_difference_as_percent_of_the_mean_size": 2.4, "mean_absolute_difference_in_changes_between_members_as_percent_of_their_mean_size": 3.2}}}, {"quantity": "the threshold at 0 K of dissociative attachment, with the electron on what remains, in eV", "methods_and_checks": ["A threshold is the least energy that an electron has to bring for the parts at rest, with no barrier or resonance calculated, and a negative one means that the step gives out energy. Single points in PySCF, in a triple-zeta basis with diffuse functions (quadruple zeta for CCSD(T)), on ωB97X-D3(BJ) structures, with a shared spin–orbit shift and, unless the value is vertical, zero-point energy. A member may never have been made. Each ion has the lowest form that any start reached. Other isomers weren't searched for, and may lie lower. Thresholds of attachment aren't checked against measurements."], "members": [{"member": "e⁻ + Ge(NMe2) → Ge⁻ + NMe2", "ωB97M-V": 1.98, "PBE0-D3(BJ)": 1.82, "r²SCAN-D4": 1.69, "B2GP-PLYP-D3(BJ)": 2.11, "CCSD(T)": 1.96}, {"member": "e⁻ + GeMe(NMe2) → GeMe⁻ + NMe2", "ωB97M-V": 2.53, "PBE0-D3(BJ)": 2.33, "r²SCAN-D4": 2.17, "B2GP-PLYP-D3(BJ)": 2.61, "CCSD(T)": 2.57}, {"member": "e⁻ + GeMe2(NMe2) → GeMe2⁻ + NMe2", "ωB97M-V": 1.48, "PBE0-D3(BJ)": 1.46, "r²SCAN-D4": 1.34, "B2GP-PLYP-D3(BJ)": 1.59, "CCSD(T)": 1.55}, {"member": "e⁻ + GeMe3(NMe2) → GeMe3⁻ + NMe2", "ωB97M-V": 2.01, "PBE0-D3(BJ)": 1.98, "r²SCAN-D4": 1.81, "B2GP-PLYP-D3(BJ)": 2.12, "CCSD(T)": 2.11}], "agreement": {"margin": 0.05, "all methods": {"on_each_member's_sign": {"agree": 4, "disagree": 0}, "on_each_pair's_order": {"agree": 5, "disagree": 0, "too_close_to_tell": 1}}, "PBE0-D3(BJ) against ωB97M-V": {"on_each_member's_sign": {"agree": 4, "disagree": 0}, "on_each_pair's_order": {"agree": 5, "disagree": 0, "too_close_to_tell": 1}, "mean_difference": -0.102, "mean_absolute_difference_as_percent_of_the_mean_size": 5.1, "mean_absolute_difference_in_changes_between_members_as_percent_of_their_mean_size": 21.1}, "r²SCAN-D4 against ωB97M-V": {"on_each_member's_sign": {"agree": 4, "disagree": 0}, "on_each_pair's_order": {"agree": 5, "disagree": 0, "too_close_to_tell": 1}, "mean_difference": -0.247, "mean_absolute_difference_as_percent_of_the_mean_size": 12.4, "mean_absolute_difference_in_changes_between_members_as_percent_of_their_mean_size": 23.6}, "B2GP-PLYP-D3(BJ) against ωB97M-V": {"on_each_member's_sign": {"agree": 4, "disagree": 0}, "on_each_pair's_order": {"agree": 5, "disagree": 0, "too_close_to_tell": 1}, "mean_difference": 0.108, "mean_absolute_difference_as_percent_of_the_mean_size": 5.4, "mean_absolute_difference_in_changes_between_members_as_percent_of_their_mean_size": 4.7}, "CCSD(T) against ωB97M-V": {"on_each_member's_sign": {"agree": 4, "disagree": 0}, "on_each_pair's_order": {"agree": 5, "disagree": 0, "too_close_to_tell": 1}, "mean_difference": 0.0475, "mean_absolute_difference_as_percent_of_the_mean_size": 2.9, "mean_absolute_difference_in_changes_between_members_as_percent_of_their_mean_size": 12.3}}}]}